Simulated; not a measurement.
{"formula": "Na3In(PO4)2", "space_group": "C2/m", "property": "dielectric response", "method": {"name": "r²SCAN perturbation theory, at 0 K", "program": "dft", "known_error": "In our tests against measurements, in r²SCAN, electronic permittivities of main-group and closed-shell compounds were typically 4% too high (65 crystals), and static ones under 20 were 4% off (85, mostly measured at room temperature)."}, "notes": ["The indices and the reflectance, at normal incidence, hold well below the gap and above the vibrations, and the polarisability is by Clausius and Mossotti's relation. A single permittivity is a mean over directions, and the single index and the reflectance follow from the mean electronic permittivity. The principal indices are listed lowest first, and the birefringence is their spread.", "Tensors have x along a and y in the plane of a and b, and a Born tensor is that of the atom at its site's listed position, with a row for each direction of the field. An element's sites are numbered in the structure's order.", "The listed frequencies are harmonic, at Γ and transverse, with each degenerate set given once. Stability away from Γ wasn't calculated.", "The remaining notes are on the crystal's structure and ground state.", "The gap in r²SCAN is typically 20 to 30% too narrow, by our tests."], "structure": {"cell": {"a": 8.635, "b": 5.466, "c": 7.023, "beta": 90.14}, "sites": [["Na", "2a", 0, 0, 0], ["Na", "4i", 0.3104, 0, 0.7854], ["In", "2c", 0, 0, 0.5], ["P", "4i", 0.3469, 0, 0.2775], ["O", "4i", 0.2454, 0, 0.4571], ["O", "4i", 0.2493, 0, 0.099], ["O", "8j", 0.0452, 0.2701, 0.7213]], "relaxed_in": "r²SCAN", "starting_structure": "a calculated one from the Materials Project"}, "values": {"static_permittivity": 12.3, "electronic_permittivity": 2.64, "ionic_permittivity": 9.71, "refractive_index": 1.62, "principal_refractive_indices": [1.592, 1.639, 1.643], "birefringence": 0.051, "reflectance_below_the_gap": 0.057, "electronic_polarisability_Å3_per_formula_unit": 14.0, "static_permittivity_tensor": [[6.57, 0, -0.18], [0, 24.9, 0], [-0.18, 0, 5.61]], "electronic_permittivity_tensor": [[2.69, 0, 0.04], [0, 2.69, 0], [0.04, 0, 2.54]], "born_charges_e": [{"site": "Na1", "mean": 1.15, "tensor": [[1.1, 0, -0.06], [0, 1.06, 0], [0.09, 0, 1.28]]}, {"site": "Na2", "mean": 1.1, "tensor": [[1.07, 0, 0], [0, 1.11, 0], [-0.03, 0, 1.12]]}, {"site": "In", "mean": 3.36, "tensor": [[3.62, 0, 0.41], [0, 3.65, 0], [-0.22, 0, 2.8]]}, {"site": "P", "mean": 3.33, "tensor": [[3.43, 0, -0.48], [0, 3.54, 0], [0.43, 0, 3.02]]}, {"site": "O1", "mean": -1.65, "tensor": [[-2.11, 0, 0.78], [0, -1.16, 0], [0.52, 0, -1.68]]}, {"site": "O2", "mean": -1.55, "tensor": [[-1.49, 0, -0.36], [0, -1.22, 0], [-0.53, 0, -1.95]]}, {"site": "O3", "mean": -1.74, "tensor": [[-1.63, -0.65, -0.06], [-0.7, -2.32, -0.24], [-0.16, -0.29, -1.27]]}], "infrared_active_frequencies_cm-1": [54, 133, 134, 149, 164, 181, 213, 226, 239, 256, 280, 314, 434, 443, 540, 564, 606, 936, 944, 1031, 1121], "permittivity_that_each_adds": [5.49, 0.17, 0.08, 0.5, 0.66, 0.18, 0.43, 0.34, 0.38, 0.32, 0.33, 0.07, 0.04, 0.01, 0.03, 0.09, 0.07, 0.04, 0.23, 0.15, 0.11], "other_optical_frequencies_cm-1": [85, 115, 156, 176, 203, 211, 263, 268, 323, 429, 444, 551, 574, 614, 920, 945, 1010, 1170], "highest_polar_longitudinal_frequency_cm-1": 1196}, "ground_state": {"method": "r²SCAN", "program": "dft", "energy_above_hull_meV_per_atom": 0, "magnetic_order": "none"}, "notes_on_the_results": {"notes": ["Of the 9.71 that the ions add to the mean permittivity, 5.49 comes from the vibration at 54 cm⁻¹ (kinetic energy 59% O and 38% Na). The polar vibrations' mean frequency, weighted by what each adds and taken over inverse squares, is 70 cm⁻¹.", "The lowest optical vibration's kinetic energy is 59% O and 38% Na, and the highest one's 58% O and 41% P.", "The structure's symmetry forbids piezoelectricity."]}, "run_times": {"this_property": ["r²SCAN DFPT Γ-point phonons, permittivity and Born charges with their ground state (14 atoms, 64 k-points, further k-points of its own for the field's response): 31 s on 16 vCPUs (Intel Xeon)."]}}